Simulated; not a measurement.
{"material": "amorphous SiO₂/largely crystalline HfO₂ with an oxide layer of 50% Lu and 50% Pa", "family": "dipole layers between amorphous silica and largely crystalline hafnia", "design": {"dopant": "Lu", "codopant": "Pa", "share": 50}, "added_cations_1e14_per_cm2": {"Lu": 3.63, "Pa": 3.63}, "method": "Learned potentials made this structure. NEP89 quenched the two films, and PET-MAD relaxed them, and then, with every mass set to 25 u, melted the middle of the stack at 5000 K, held it at 3200 K for 4.5 ps, cooled it to 1400 K in 9 ps and then to 100 K, and relaxed it. r²SCAN at 500 eV (PAW, Γ point, dipole correction) then relaxed it for up to 12 steps, towards 0.12 eV/Å. Atoms tagged 0 stayed where the potentials put them, and those tagged 2 moved as one body. The undoped stacks' and crystalline oxides' values were calculated beforehand in the DFT code, with the same PAW files. A threshold shift is the vacuum step of a blank, which is the same stack with a layer of HfO₂, less this stack's.", "check_against_measurements": "This method missed its check: for six elements, differences between mean shifts were 0.32 V off, where 0.25 was allowed and predicting no change gives 0.44. That supports a large change's direction, and not its size. The other quantities are unchecked. No measured shift was compared for Lu. No measured shift was compared for Pa.", "limits": "There is no silicon channel, gate metal or fixed charge, and the layer was put at the interface by hand. The potentials have no explicit long-range electrostatics. PET-MAD's energies favour large dipoles more than r²SCAN's do, so it probably exaggerates differences between layers. The slab's free faces can set its gap. The melt's height is fixed by an assumed volume for each oxide, which the added thickness mostly repeats.", "note": "This is one small glass. Its step scatters from glass to glass by 0.6 to 1.2 V, depending on the layer, so only the mean of many is a prediction. A state's shares are as the DFT code divides it among the atoms, and another division would give other shares.", "zero_of_the_shifts": "The blank only adds HfO₂ to HfO₂, which should shift nothing, yet its vacuum step lies 0.26 ± 0.05 V from that of the stack with no layer, for an unknown cause. So the zero of these shifts is unsure by about that much, and those from the blank were mostly more negative than the measured ones.", "threshold_shift_of_all_cells_V": {"mean": 0.011, "standard_error": 0.061, "cells": 128, "mean_from_the_stack_with_no_layer": 0.276}, "r2SCAN": {"vacuum_step_hafnia_less_silica_eV": -1.256, "slab_gap_eV": 2.934, "highest_filled_state_shares": {"O": 0.95, "Si": 0.0, "Hf": 0.05, "Lu": 0.0, "Pa": 0.0}, "lowest_empty_state_shares": {"O": 0.09, "Si": 0.0, "Hf": 0.0, "Lu": 0.0, "Pa": 0.91}, "threshold_shift_V": -0.337, "largest_force_left_eV_per_angstrom": 0.22, "dopants": {"Lu": {"effective_coordination_number": 4.37, "oxygen_bond_angstrom": 2.15, "share_of_its_oxygens_on_Si": 0.56, "share_of_its_oxygens_on_Hf": 0.25}, "Pa": {"effective_coordination_number": 4.89, "oxygen_bond_angstrom": 2.142, "share_of_its_oxygens_on_Si": 0.4, "share_of_its_oxygens_on_Hf": 0.4}}, "Si_O_Si_bridges": 39, "oxygens_on_one_Si": 18, "O_O_bonds": 0}, "structure_from_the_learned_potentials": {"cell_angstrom": [10.5, 10.5, 29.0], "elements": "O O O Si O Si O Si O O O Si Si O Si O Si O O Si O O O Si Si O O O Si Si O Si O Si O Si O Si O Si O O Si O Si O O O O Si O O O O O O O O O O Si O Si O Si O O O O O Si O O O O O Hf O Hf Hf Hf Hf O O O O Hf O O Hf O O Hf O O Hf O O Hf O O O Hf O O O O Hf O Hf Hf O O O Hf O Hf O Hf O Hf O O Hf O O O O O O O O O O Hf Hf O Hf O Hf O O Hf O O Lu O O O O O O O Pa O Lu O Pa O O Pa O O Lu O O Pa Lu", "tags": "000101100101110000010110110111000110101010011011010010101100001101010001111121112211212122222212221121112121221222111212111222212112112122122112111111111111111111111111", "positions_angstrom": [[5.747, 2.725, 7.469], [1.735, 3.892, 5.501], [0.318, 4.396, 7.647], [6.429, 2.878, 8.984], [6.294, 5.914, 7.33], [7.335, 0.651, 13.278], [1.948, 3.738, 9.714], [0.259, 4.372, 6.02], [9.318, 0.576, 5.239], [0.835, 9.357, 13.53], [5.131, 6.697, 5.234], [8.277, 6.787, 12.823], [1.048, 4.85, 9.042], [7.983, 0.277, 14.775], [8.843, 1.992, 5.899], [10.344, 5.91, 5.617], [7.461, 5.685, 8.432], [9.013, 8.357, 5.879], [1.593, 8.544, 7.603], [8.612, 1.529, 10.723], [6.5, 4.325, 5.278], [5.55, 8.625, 9.89], [8.255, 5.198, 13.189], [5.953, 2.95, 5.88], [1.721, 7.787, 8.989], [3.94, 7.958, 12.85], [3.918, 0.04, 8.466], [10.49, 5.412, 10.162], [0.245, 6.762, 11.033], [4.308, 8.926, 8.87], [9.634, 3.344, 5.409], [9.035, 6.769, 6.081], [1.346, 0.962, 8.272], [1.841, 3.91, 15.099], [6.047, 10.201, 13.146], [6.416, 5.857, 5.7], [0.508, 8.052, 10.016], [2.049, 9.017, 6.12], [7.382, 1.716, 9.667], [10.226, 0.905, 8.302], [7.188, 6.548, 9.756], [4.352, 7.884, 7.572], [3.193, 3.701, 6.229], [1.931, 6.219, 8.729], [6.048, 7.207, 10.706], [0.735, 9.336, 5.263], [2.994, 8.484, 9.77], [8.782, 0.264, 19.987], [9.304, 1.963, 7.468], [4.342, 5.768, 15.444], [8.743, 6.346, 7.654], [9.842, 10.011, 7.576], [1.111, 4.076, 16.53], [4.4, 3.028, 5.316], [9.373, 7.132, 11.719], [3.531, 5.275, 6.71], [5.188, 3.028, 9.956], [2.815, 0.569, 11.442], [7.236, 1.981, 5.564], [2.794, 10.474, 6.228], [9.833, 9.723, 5.975], [7.792, 6.409, 5.126], [8.441, 7.43, 15.702], [9.117, 2.855, 11.5], [3.943, 6.858, 6.336], [9.847, 0.901, 9.867], [7.516, 4.09, 8.748], [1.592, 6.765, 11.945], [2.828, 7.73, 5.523], [3.059, 2.506, 7.351], [2.815, 0.906, 7.581], [0.762, 4.117, 13.913], [3.703, 0.454, 17.993], [2.027, 0.534, 19.879], [10.478, 5.12, 18.786], [4.108, 7.35, 15.609], [0.214, 5.733, 23.444], [8.784, 7.993, 20.075], [5.486, 4.227, 18.452], [0.048, 1.34, 19.806], [1.966, 8.397, 22.339], [7.213, 5.734, 23.444], [7.39, 0.238, 17.89], [6.911, 2.726, 17.994], [7.215, 6.986, 21.86], [7.009, 8.162, 18.195], [8.964, 8.397, 22.342], [5.462, 8.227, 20.188], [7.212, 4.262, 22.056], [5.461, 3.146, 22.346], [0.213, 9.512, 22.056], [8.962, 4.586, 23.871], [7.215, 0.481, 23.45], [7.212, 1.735, 21.868], [5.037, 5.028, 16.68], [0.214, 0.48, 23.45], [5.468, 9.834, 23.871], [1.964, 4.584, 23.874], [7.036, 1.462, 16.257], [3.534, 10.178, 14.25], [7.216, 9.515, 22.053], [3.792, 8.387, 18.162], [7.065, 6.862, 19.759], [5.279, 5.726, 19.746], [5.459, 1.778, 23.822], [5.503, 2.947, 20.201], [1.962, 7.026, 23.812], [1.74, 4.077, 18.512], [5.464, 7.029, 23.814], [3.712, 5.733, 23.442], [3.474, 0.81, 15.899], [3.71, 4.26, 22.054], [8.962, 9.832, 23.874], [8.965, 1.776, 23.822], [2.105, 9.635, 18.463], [7.479, 5.195, 18.67], [5.467, 9.522, 18.316], [1.961, 1.774, 23.825], [8.797, 9.258, 18.541], [5.461, 4.588, 23.868], [3.747, 1.703, 19.731], [5.49, 0.434, 19.77], [5.368, 10.081, 16.266], [1.962, 3.143, 22.349], [0.213, 6.985, 21.859], [3.714, 6.986, 21.859], [1.966, 9.831, 23.869], [8.395, 2.968, 15.853], [8.966, 7.027, 23.816], [1.735, 10.323, 16.395], [2.083, 8.324, 20.105], [0.213, 1.733, 21.867], [1.945, 2.993, 20.219], [8.902, 2.81, 20.173], [8.962, 3.145, 22.348], [3.648, 7.079, 19.744], [3.711, 1.734, 21.867], [5.466, 8.397, 22.34], [0.131, 10.052, 18.479], [3.716, 0.481, 23.449], [3.718, 9.513, 22.056], [0.104, 2.481, 18.195], [7.244, 1.614, 19.756], [0.214, 4.26, 22.057], [2.88, 5.178, 14.939], [5.059, 3.254, 13.899], [4.802, 6.246, 10.904], [9.232, 8.666, 16.487], [3.694, 3.123, 18.275], [6.948, 2.252, 13.442], [2.777, 2.555, 15.051], [3.669, 3.624, 12.404], [8.238, 0.478, 11.942], [9.172, 4.218, 17.59], [8.858, 7.595, 14.12], [3.484, 5.781, 12.41], [5.152, 5.387, 14.062], [9.278, 3.308, 13.603], [10.198, 1.603, 14.138], [6.846, 7.407, 12.194], [2.378, 9.324, 12.279], [5.262, 2.066, 15.691], [8.872, 5.986, 16.314], [10.389, 10.213, 15.173], [6.838, 7.658, 15.545], [2.76, 5.697, 18.722], [5.288, 8.699, 14.47], [3.33, 2.572, 10.664]]}, "structure_after_r2SCAN": {"cell_angstrom": [10.5, 10.5, 29.0], "elements": "O O O Si O Si O Si O O O Si Si O Si O Si O O Si O O O Si Si O O O Si Si O Si O Si O Si O Si O Si O O Si O Si O O O O Si O O O O O O O O O O Si O Si O Si O O O O O Si O O O O O Hf O Hf Hf Hf Hf O O O O Hf O O Hf O O Hf O O Hf O O Hf O O O Hf O O O O Hf O Hf Hf O O O Hf O Hf O Hf O Hf O O Hf O O O O O O O O O O Hf Hf O Hf O Hf O O Hf O O Lu O O O O O O O Pa O Lu O Pa O O Pa O O Lu O O Pa Lu", "tags": "000101100101110000010110110111000110101010011011010010101100001101010001111121112211212122222212221121112121221222111212111222212112112122122112111111111111111111111111", "positions_angstrom": [[5.747, 2.725, 7.469], [1.735, 3.892, 5.501], [0.318, 4.396, 7.647], [6.4, 2.903, 8.962], [6.294, 5.914, 7.33], [6.838, 0.868, 12.968], [1.857, 3.862, 9.823], [0.259, 4.372, 6.02], [9.318, 0.576, 5.239], [0.141, 9.696, 13.13], [5.131, 6.697, 5.234], [7.841, 6.94, 12.71], [0.941, 4.9, 9.058], [7.276, 0.564, 14.552], [8.843, 1.992, 5.899], [10.344, 5.91, 5.617], [7.461, 5.685, 8.432], [9.013, 8.357, 5.879], [1.593, 8.544, 7.603], [8.48, 1.516, 10.634], [6.5, 4.325, 5.278], [5.495, 8.718, 9.779], [7.472, 5.37, 13.069], [5.953, 2.95, 5.88], [1.597, 7.821, 8.998], [3.443, 8.332, 12.505], [3.918, 0.04, 8.466], [10.28, 5.476, 10.062], [-0.068, 6.834, 10.94], [4.213, 8.946, 8.834], [9.634, 3.344, 5.409], [9.035, 6.769, 6.081], [1.346, 0.962, 8.272], [1.196, 4.371, 14.765], [5.491, 10.534, 12.744], [6.416, 5.857, 5.7], [0.282, 8.119, 9.91], [2.049, 9.017, 6.12], [7.301, 1.662, 9.532], [10.226, 0.905, 8.302], [7.114, 6.572, 9.728], [4.352, 7.884, 7.572], [3.193, 3.701, 6.229], [1.84, 6.257, 8.786], [5.908, 7.307, 10.537], [0.735, 9.336, 5.263], [2.872, 8.535, 9.744], [7.867, 0.863, 19.662], [9.304, 1.963, 7.468], [3.655, 6.282, 15.117], [8.743, 6.346, 7.654], [9.842, 10.011, 7.576], [0.366, 4.711, 16.097], [4.4, 3.028, 5.316], [9.053, 7.066, 11.674], [3.531, 5.275, 6.71], [5.18, 3.104, 9.948], [2.459, 0.771, 11.161], [7.236, 1.981, 5.564], [2.794, 10.474, 6.228], [9.833, 9.723, 5.975], [7.792, 6.409, 5.126], [7.728, 7.772, 15.51], [8.912, 2.887, 11.376], [3.943, 6.858, 6.336], [9.781, 0.888, 9.864], [7.516, 4.09, 8.748], [1.228, 6.956, 11.878], [2.828, 7.73, 5.523], [3.059, 2.506, 7.351], [2.815, 0.906, 7.581], [0.191, 4.489, 13.49], [2.777, 1.063, 17.565], [1.061, 1.122, 19.459], [9.493, 5.611, 18.416], [3.387, 7.847, 15.343], [-0.827, 6.365, 23.049], [7.774, 8.597, 19.742], [4.538, 4.784, 18.154], [-0.87, 1.942, 19.405], [0.924, 9.029, 21.944], [6.172, 6.366, 23.049], [6.449, 0.759, 17.618], [5.995, 3.255, 17.616], [6.173, 7.618, 21.465], [6.056, 8.723, 17.823], [7.922, 9.029, 21.947], [4.449, 8.849, 19.799], [6.17, 4.894, 21.661], [4.419, 3.778, 21.951], [-0.829, 10.144, 21.661], [7.92, 5.218, 23.476], [6.173, 1.113, 23.055], [6.17, 2.367, 21.473], [4.345, 5.466, 16.298], [-0.828, 1.112, 23.055], [4.426, 10.466, 23.476], [0.922, 5.215, 23.478], [6.213, 1.856, 15.881], [2.831, 10.482, 13.852], [6.175, 10.146, 21.658], [2.823, 8.984, 17.775], [6.036, 7.471, 19.403], [4.239, 6.362, 19.318], [4.417, 2.41, 23.427], [4.52, 3.524, 19.83], [0.92, 7.658, 23.416], [0.776, 4.692, 18.07], [4.422, 7.66, 23.418], [2.671, 6.365, 23.047], [2.712, 1.23, 15.443], [2.668, 4.892, 21.658], [7.92, 10.464, 23.479], [7.923, 2.408, 23.427], [1.144, 10.229, 18.028], [6.482, 5.727, 18.486], [4.499, 10.088, 17.966], [0.919, 2.405, 23.429], [7.872, 9.824, 18.214], [4.419, 5.22, 23.473], [2.746, 2.302, 19.334], [4.486, 1.024, 19.397], [4.566, 10.599, 15.892], [0.92, 3.775, 21.954], [-0.828, 7.617, 21.463], [2.672, 7.618, 21.463], [0.924, 10.463, 23.474], [7.459, 3.403, 15.418], [7.924, 7.658, 23.421], [0.984, 10.65, 15.952], [1.048, 8.942, 19.688], [-0.828, 2.365, 21.472], [0.908, 3.571, 19.808], [7.883, 3.44, 19.695], [7.92, 3.777, 21.952], [2.611, 7.703, 19.351], [2.669, 2.366, 21.471], [4.425, 9.029, 21.944], [-0.834, 10.722, 18.011], [2.674, 1.112, 23.054], [2.676, 10.145, 21.66], [-0.852, 3.054, 17.761], [6.26, 2.124, 19.397], [-0.828, 4.892, 21.661], [2.318, 5.547, 14.52], [5.271, 4.062, 13.641], [4.65, 6.361, 10.691], [8.498, 8.987, 16.316], [2.741, 3.755, 17.93], [6.64, 2.496, 12.953], [1.877, 2.91, 14.879], [3.678, 3.972, 12.352], [7.975, 0.513, 11.851], [8.059, 4.606, 17.488], [8.397, 7.769, 14.004], [3.171, 6.08, 12.104], [4.631, 6.156, 13.804], [8.793, 3.537, 13.408], [9.624, 1.902, 14.144], [6.549, 7.684, 12.026], [1.772, 9.61, 11.993], [4.596, 2.561, 15.062], [7.901, 6.315, 16.157], [9.654, 10.396, 14.836], [6.197, 8.18, 15.178], [1.732, 6.336, 18.326], [4.636, 9.098, 14.123], [3.312, 2.723, 10.723]]}, "run_times": ["melt and quench of 2 cells with the learned potential PET-MAD, 64 runs (168 atoms): 2,762 to 5,632 s each on 4 vCPUs (AMD EPYC, Intel Xeon).", "r²SCAN relaxation, 128 runs (168 atoms): 359 to 2,607 s each on 16 vCPUs (AMD EPYC, Intel Xeon).", "HSE06 single point, 4 runs (168 atoms): 468 to 1,078 s each on 16 vCPUs (AMD EPYC, Intel Xeon)."]}